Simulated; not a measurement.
{"formula": "Li4RuSbO6", "space_group": "C2", "property": "a calculation that gave no result", "of": {"calculation": "magnetocrystalline anisotropy", "settings": {"functional": "r2SCAN", "self-consistent": false}}, "method": {"name": "magnetocrystalline anisotropy, for the crystal as relaxed in r²SCAN", "program": "dft"}, "notes": ["The remaining notes are on the crystal's structure and ground state.", "The magnetic orders were compared without spin–orbit coupling, which is strong on Ru, and can change which is lowest.", "r²SCAN can choose the wrong magnetic order, or give one to a crystal that really has none."], "caution": "The crystal's structure or ground state is in some doubt; see the notes after the results.", "structure": {"cell": {"a": 5.25, "b": 8.98, "c": 5.124, "beta": 110.16}, "sites": [["Li", "2a", 0, 0, 0], ["Li", "2a", 0, 0.3185, 0], ["Li", "2a", 0, 0.6849, 0], ["Li", "2b", 0, 0.1678, 0.5], ["Ru", "2b", 0, 0.8356, 0.5], ["Sb", "2b", 0, 0.4986, 0.5], ["O", "4c", 0.2299, 0.6612, 0.7344], ["O", "4c", 0.2422, 0.3431, 0.7372], ["O", "4c", 0.2431, 0.4914, 0.2719]], "relaxed_in": "r²SCAN", "starting_structure": "a calculated one from the Open Quantum Materials Database"}, "ground_state": {"method": "r²SCAN", "program": "dft", "energy_above_hull_meV_per_atom": 28, "magnetic_order": "antiferromagnetic"}, "notes_on_the_results": {"notes": ["The anisotropy is not settled, since second variation couldn't be solved, and self-consistent runs alone aren't made for an order of so low a symmetry. The finest k-mesh has 63 points, with a smearing of 0.05 eV.", "The remaining notes are on the crystal's structure and ground state.", "Without a U, the gap in r²SCAN of a compound with moments on an open d shell can be several times too narrow."]}, "run_times": {"this_calculation": ["r²SCAN single point with force-theorem magnetic anisotropy, stopped by an error (24 atoms, 63 k-points, spin-polarised): 72 s on 16 vCPUs (Intel Xeon).", "r²SCAN single point (24 atoms, 63 k-points, spin-polarised): 16 s on 16 vCPUs (Intel Xeon).", "pymatgen, Ewald sums of magnetic dipoles: 1 s on 4 vCPUs (Intel Xeon).", "Together these used 24 vCPU-minutes."]}}